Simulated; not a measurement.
{"step": "Mo(CH2CHCHCH)* → Mo* + CH2CHCHCH*", "face": "Mo(110)", "about": "Part of a network of reactions for the thermal atomic layer deposition of Mo on itself. The slab was cut from the crystal at rev-vdW-DF2's lattice (a = 3.149 Å), and is 6.7 Å thick, with its lowest 50% of atoms held. In rev-vdW-DF2's tests of this slab with Cl, CO and an adatom, a finer k-mesh than the energies' moved an energy of adsorption by up to 0.03 eV (1.5%), a wider cell (where the site was the same) by 0.02 eV (0.8%), and more held layers by 0.02 eV (0.9%), where the percentages are of those energies' mean size. ", "method": "Plane-wave PAW DFT in our DFT code. rev-vdW-DF2 made the structures and vibrations, from starts that learned potentials proposed, and r²SCAN+rVV10, optB88-vdW and RPBE are single points on those structures. optB88-vdW is close kin to rev-vdW-DF2, so their agreement shows little, and RPBE has no dispersion, so it binds large fragments too weakly. A star marks what is adsorbed. Each fragment is alone in its cell on a clean face, where a film that grows is crowded and rough. Energies are electronic, with no zero-point energy unless they say so. The slab is Mo64, with its lowest 32 atoms held, in a cell of 1.12 nm² by 22.5 Å, with a dipole correction. Its k-mesh is 2×2 shifted for structures and 3×3 for energies, which are extrapolated from a Gaussian smearing of 0.2 eV. Each energy had a search for lower electronic states. rev-vdW-DF2's also tested for a magnet, and the other methods have spin only where it found one. Wavenumbers are with the slab held still, so by the reduced mass the stretch of a bond to one of its atoms is too low, by up to about half where that atom is much the lighter. Reactants and products are each at their lowest found, and apart, from runs that aren't among those timed here. Atoms count as bonded within 1.22 times the sum of their covalent radii plus 0.1 Å, and hollows of different stacking aren't told apart.", "search": "The learned potential PET-MAD began 32 scans, and refined the lowest, which it also tried at 24 other places. Another learned potential climbed from 32 copies of the lowest tops. DFT tried 2 of the lowest paths, and a lower one may exist. Moves between sites and conformers are taken to be faster than the step. One calculator jumped between all these structures, which is the likely cause of any warning on its trajectory's energy.", "known_errors": ["Against 15 barriers of small molecules on Ru, Rh, Ir and NiAl, derived from measurements (three are those of functionals that match molecular beams, one of them RPBE), the mean absolute error was 0.41 eV (46% of the mean size) in rev-vdW-DF2, 0.50 (55%) in r²SCAN+rVV10, 0.35 (39%) in optB88-vdW and 0.16 (18%) in RPBE. On average rev-vdW-DF2 put the 7 from the gas 0.56 eV (77%) too low, the 5 splittings on the surface 0.29 eV (31%) too low and the 3 recombinations 0.28 eV (22%) too high. In rev-vdW-DF2, 29 differences between them of over 0.2 eV (0.87 on average) were 58% off, and 86% had the right sign. So rev-vdW-DF2 missed our pass mark (0.2 eV and 25%, with differences under 50% off and 85% right in sign). RPBE met it. Trends between faces are barely tested. No measured case had a halogen, a precursor or a large ligand, or was on Mo or a silicide.", "In all 26 whole reactions that were checked against tabulated enthalpies (of metal halides, carbonyls and RuO₄), all four methods put the way from the gaseous precursor to the film too far uphill, by a mean 1.6 to 1.9 eV a molecule (47% to 57% of the mean size). Their spread doesn't show this error, and how it's shared among the steps is unknown.", "A random 162 steps were searched again on PET-MAD alone, about three times as hard and from another seed. In rev-vdW-DF2 its top was over 0.1 eV lower (about 14% of a typical barrier) in 24, and that much higher in 11. Only 10 of the lower ones were converged saddles that lead to the products, and those were at most 0.5 eV lower.", "As a test of the program alone, VASP made r²SCAN+rVV10 single points on the same structures for 1099 steps of smaller fragments without spin. Its barriers differed from our DFT code's by a mean 0.004 eV (0.6% of their mean size), and by at most 0.03."], "outcome": "The top is a saddle that was converged on DFT's forces, with a negative curvature along its mode. DFT relaxations from its two sides gave the structures before and after it. Those could stop at 0.05 eV/Å, so either may be a shelf and no true minimum.", "top_above_the_reactants_eV": {"rev-vdW-DF2": 0.63, "r²SCAN+rVV10": 0.66, "optB88-vdW": 0.54, "RPBE": 0.51, "range": "0.15 eV, 26% of their mean size (0.12 eV without RPBE)"}, "reaction_energy_eV": {"rev-vdW-DF2": -0.06, "r²SCAN+rVV10": -0.07, "optB88-vdW": -0.08, "RPBE": -0.14, "range": "0.08 eV, of values near zero (0.02 eV without RPBE)", "signs": "agree"}, "rates": {"about": "By transition-state theory, at kT/h over the highest in free energy of the top and the two sides, with no tunnelling, diffusion or count of equivalent paths. Where two fragments meet, a constant is per site, and is to be multiplied by both coverages. The adsorbate's atoms vibrate harmonically on a rigid slab, with imaginary modes and those under 50 cm⁻¹ raised to that, which understates the entropy of what is loosely bound.", "°C": [200, 300, 400], "forward": {"rev-vdW-DF2_zero_point_change_to_the_top_eV": 0.05, "rev-vdW-DF2_prefactor_over_the_top_at_300_°C_per_s": "3.7e+12", "log10_rate_constant_per_s": {"rev-vdW-DF2": [5.3, 6.6, 7.5], "r²SCAN+rVV10": [5.0, 6.3, 7.2], "optB88-vdW": [6.2, 7.3, 8.1], "RPBE": [6.5, 7.6, 8.3], "range": [1.5, 1.3, 1.1], "range_without_RPBE": [1.2, 1.0, 0.9]}}, "backward": {"rev-vdW-DF2_zero_point_change_to_the_top_eV": 0.03, "rev-vdW-DF2_prefactor_over_the_top_at_300_°C_per_s": "2.5e+12", "log10_rate_constant_per_s": {"rev-vdW-DF2": [4.8, 6.2, 7.1], "r²SCAN+rVV10": [4.3, 5.7, 6.7], "optB88-vdW": [5.5, 6.7, 7.6], "RPBE": [5.2, 6.5, 7.3], "range": [1.2, 1.0, 0.9], "range_without_RPBE": [1.2, 1.0, 0.9]}}}, "in_rev-vdW-DF2": {"apart": {"Mo(CH2CHCHCH)*": "Mo to 4 Mo; C to 3 Mo; C to 2 Mo (×2); C to 1 Mo", "Mo*": "Mo to 4 Mo", "CH2CHCHCH*": "C to 3 Mo (×2); H to 1 Mo (×2); C to 1 Mo; C to 2 Mo"}, "along_the_path": {"before": {"eV_against_the_top_on_the_structures_mesh": -0.39, "parting_Mo1–C2_Å": 2.31, "bonded": "Mo to 4 Mo; C to 3 Mo; H to 1 Mo; C to 1 Mo; C to 2 Mo (×2)"}, "top": {"eV_against_the_top_on_the_structures_mesh": 0.0, "parting_Mo1–C2_Å": 3.37, "bonded": "Mo to 4 Mo; C to 3 Mo; H to 1 Mo; C to 1 Mo; C to 2 Mo (×2)"}, "after": {"eV_against_the_top_on_the_structures_mesh": -0.65, "parting_Mo1–C2_Å": 4.82, "bonded": "Mo to 4 Mo; C to 3 Mo; H to 1 Mo; C to 1 Mo; C to 2 Mo (×2)"}}, "at_the_top": {"bonds_to_the_slab_Å": {"Mo1–Mo(s)": [2.33, 2.35, 2.92, 3.13], "C2–Mo(s)": [2.16, 2.29, 2.33], "H3–Mo(s)": [2.13], "C4–Mo(s)": [2.25], "C6–Mo(s)": [2.42, 2.58], "C8–Mo(s)": [2.25, 2.54]}, "own_bonds_Å": {"C2–C4": 1.43, "C4–C6": 1.45, "C6–C8": 1.49}, "bader_charge_e": -1.33, "bader_charges_e": {"Mo1": -0.05, "C2": -0.64, "C4": -0.15, "C6": -0.2, "C8": -0.36}, "work_function_eV": {"clean": 4.84, "with_it": 4.1}, "d_band_centre_of_the_bonded_atoms_when_clean_eV": -0.21, "largest_move_of_a_slab_atom_Å": 0.21, "wavenumbers_cm-1": "59i 126 153 158 232 236 269 314 402 429 473 581 635 706 784 828 870 949 1043 1074 1180 1216 1335 1348 1360 2560 2761 2998 3004 3036", "structure_Å": "Mo1 0.00 0.00 1.82; C2 3.35 0.34 1.61; H3 3.38 -0.70 2.09; C4 4.21 1.22 2.33; H5 4.93 0.82 3.06; C6 4.16 2.66 2.20; H7 4.96 3.17 2.74; C8 2.93 3.49 2.01; H9 1.99 2.93 2.21; H10 2.96 4.41 2.61; Mo(s) 2.06 1.15 0.09; Mo(s) -2.27 -1.29 0.09; Mo(s) 0.41 -1.43 0.00; Mo(s) -0.59 1.34 0.00; Mo(s) 3.22 -1.36 0.07; Mo(s) 4.97 1.24 0.21; Mo(s) 4.00 3.75 0.04; Mo(s) 1.33 3.81 0.06"}}, "run_times": ["a search for a fragment's poses with the learned potential PET-MAD (74 atoms): 1,132 s on 16 vCPUs (Intel Xeon).", "a search for a step's saddles with the learned potential PET-MAD (74 atoms): 700 s on 16 vCPUs (AMD EPYC).", "rev-vdW-DF2 search for a saddle and its ends in our DFT code, with the learned potential PET-MAD choosing the steps (74 atoms): 531 s on 16 vCPUs (AMD EPYC).", "rev-vdW-DF2 relaxation of a slab in our DFT code (64 atoms): 29 s on 16 vCPUs (AMD EPYC).", "rev-vdW-DF2 single point on a slab in our DFT code, with a search for lower electronic states, 3 runs (64 to 74 atoms): 19 to 519 s each on 16 vCPUs (AMD EPYC, Intel Xeon).", "r²SCAN+rVV10 single point on a slab in our DFT code, with a search for lower electronic states, 2 runs (64 to 74 atoms): 123 to 159 s each on 16 vCPUs (AMD EPYC).", "optB88-vdW single point on a slab in our DFT code, with a search for lower electronic states, 2 runs (64 to 74 atoms): 37 to 77 s each on 16 vCPUs (AMD EPYC, Intel Xeon).", "RPBE single point on a slab in our DFT code, with a search for lower electronic states, 2 runs (64 to 74 atoms): 32 to 96 s each on 16 vCPUs (AMD EPYC, Intel Xeon).", "searches for saddles and their ends with a learned potential, and not DFT (74 atoms): 16 s on one shared H100.", "rev-vdW-DF2 force constants of an adsorbate by finite differences in our DFT code, 2 runs (74 atoms): 415 to 817 s each on 16 vCPUs (AMD EPYC, Intel Xeon)."]}